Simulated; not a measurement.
{"formula": "CsLaGeS4", "space_group": "P2_1/m", "property": "relaxed structure and formation energy", "method": {"name": "r²SCAN+rVV10", "program": "dft"}, "notes": ["A learned potential took the relaxation's first steps, and DFT finished it. No distortion of lower symmetry was looked for, except any that an order of spins or orbitals brings, so the crystal may be unstable against one.", "The hull is built from a list of measured and predicted phases of these elements, in the same method. Most of those were relaxed by a learned potential and then loosely by DFT, which in a few left the potential's cell as it was.", "A label such as S1 counts that element's sites, in the structure's order.", "The formation energy is relative to bcc Cs, double hcp La, diamond Ge and orthorhombic S₈.", "The gap in r²SCAN+rVV10 is typically 20 to 30% too narrow, by our tests."], "values": {"formation_energy_eV_per_atom": -1.561, "energy_above_hull_meV_per_atom": 0, "cohesive_energy_eV_per_atom": 4.61, "band_gap_eV": 2.69, "gap_is_direct": false, "least_direct_gap_eV": 2.86, "density_g_per_cm3": 3.95, "volume_Å3_per_atom": 28.42, "magnetic_order": "none", "dimensions_of_bonding": 3, "is_polar": false, "nearest_neighbours_Å": {"Ge–S": 2.18, "La–S": 2.91, "Cs–S": 3.47}, "neighbours": {"Cs": "9 S (8 at 3.47 to 3.66 and 1 at 4.26 Å) and 3 Ge (1 at 3.97 and 2 at 4.28 Å) [2 more S at 4.80 Å]", "La": "8 S (6 at 2.91 to 2.98 and 2 at 3.55 Å) and 2 Ge at 3.48 and 3.50 Å [1 more S at 4.00 Å]", "Ge": "4 S (1 at 2.18, 2 at 2.21 and 1 at 2.22 Å) [GeS₄ tetrahedron, angles 103 to 114°]", "S1": "1 Ge at 2.22 Å, 3 La (1 at 2.91 and 2 at 3.55 Å) and 1 Cs at 3.47 Å", "S2": "1 Ge at 2.18 Å, 1 La at 2.91 Å and 4 Cs (2 at 3.56, 1 at 3.61 and 1 at 4.26 Å)", "S3": "1 Ge at 2.21 Å, 2 La at 2.96 and 2.98 Å and 2 Cs at 3.65 and 3.66 Å"}, "lowest_mixture_of_other_formulas": [{"formula": "La2GeS5", "space_group": "P2_1/c", "share_of_atoms": 0.571, "formation_energy_eV_per_atom": -1.79, "structure_is_from": "the Materials Project"}, {"formula": "Cs2GeS3", "space_group": "C2/m", "share_of_atoms": 0.429, "formation_energy_eV_per_atom": -1.163, "structure_is_by_analogy": true}], "energy_above_that_mixture_meV_per_atom": -40}, "measured": ["Measured on CsLaGeS4 (orthorhombic): band gap 3.6 eV (single crystal).", "Measured on CsLaGeS4 (P212121): band gap 3.6 eV.", "Measured on CsLaGeS4 (orthorhombic): density 3.938 g/cm³ (single crystal, 100 K, X-ray density)."], "structure": {"cell": {"a": 6.6, "b": 6.756, "c": 9.436, "beta": 108.99}, "sites": [["Cs", "2e", 0.23, 0.25, 0.4363], ["La", "2e", 0.2662, 0.25, 0.9511], ["Ge", "2e", 0.7054, 0.25, 0.8237], ["S", "2e", 0.905, 0.25, 0.0637], ["S", "2e", 0.9006, 0.25, 0.6759], ["S", "4f", 0.4855, 0.5063, 0.7895]], "relaxed_in": "r²SCAN+rVV10", "before_relaxation": {"source": "a calculated one from the Alexandria database", "space_group": "P2_1/m", "cell": {"a": 6.738, "b": 6.841, "c": 9.602, "beta": 107.65}, "sites": [["Cs", "2e", 0.2312, 0.25, 0.436], ["La", "2e", 0.2669, 0.25, 0.9505], ["Ge", "2e", 0.7157, 0.25, 0.8319], ["S", "2e", 0.9123, 0.25, 0.0652], ["S", "2e", 0.912, 0.25, 0.6846], ["S", "4f", 0.497, 0.5041, 0.7982]]}}, "notes_on_the_results": {"notes": ["Through its 8 S, La shares edges with 4 La and 4 Ge, and corners with 2 La. Through its 4 S, Ge shares edges with 4 La. That count leaves out Cs.", "Another structure of this formula, one built by analogy with a form of CsSmGeS₄, in space group P2_12_12_1, lies 3 meV per atom below the crystal, which counts as a tie, and has nearly the same volume.", "No moments survive from a start with parallel spins.", "The band gap is indirect, from Γ to the zone-boundary point k = (0.5, 0, 0). The least direct gap lies at Γ. Here k is in the reciprocal axes of the conventional cell."], "on_the_method": {"known_error": "On compounds with a large volume per atom in our tests, it missed measured formation enthalpies by 0.06 eV per atom and volumes by 1.7% on average. Its competing phases and elements may have used any of our builds. Put on one zero, their energies agreed within 0.13 meV per atom in nine of ten, but about one magnetic run in fifty ended in another state."}}, "run_times": {"relaxation_and_ground_state": ["The learned potential PET-MAD, first guess at the structure, which DFT may not use (14 atoms): 11 s on 4 vCPUs (AMD EPYC).", "r²SCAN+rVV10 single point (14 atoms, 24 k-points, spin-polarised): 33 s on 4 vCPUs (Intel Xeon).", "r²SCAN+rVV10 single point (14 atoms, 96 k-points): 13 s on 16 vCPUs (Intel Xeon).", "r²SCAN+rVV10 relaxation (14 atoms, 24 k-points, 6 steps): 11 s on 16 vCPUs (Intel Xeon).", "r²SCAN+rVV10 single point with band energies, 2 runs (14 atoms, 24 k-points): 10 s (bands at 84 k-points) and 18 s (bands at 46 k-points) on 16 vCPUs (Intel Xeon).", "r²SCAN+rVV10 single point with band energies, 2 runs (14 atoms, 24 k-points, bands at 10 k-points): 16 to 17 s each on 4 vCPUs (Intel Xeon).", "Together these used 19 vCPU-minutes."]}}